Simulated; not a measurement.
{"series": "Loss of OMe from Zr(OMe)ₙCl₄₋ₙ as a radical, in the gas", "what_changes": "the number of OMe ligands, n", "about": "These values are gathered from the members' own records, and the series may have further members that aren't given here. A pair of members is compared in the methods that have both. The methods disagree on it if two put it in opposite orders, each by more than any stated margin, and it's otherwise too close to tell if one is within that margin. Signs are counted likewise. A percentage is null where the mean size is within the margin. Agreement between methods doesn't show that they're right.", "quantities": [{"quantity": "the reaction's enthalpy at 298 K, in kJ/mol", "methods_and_checks": ["Single points, in Gaussian bases, on PBE0-D3(BJ) structures, with shared vibrational and spin–orbit terms. CCSD(T) is in a triple-zeta basis, with MP2's correction to quadruple zeta. A member may never have been made. The check that follows covers only the members that are marked as within it. On 30 measured transition metals' bond enthalpies (nearly all to F, Cl or methyl, and none of them to Zr or Hf), ωB97M-V is off by a mean of 18 kJ/mol (4.8%), and passes the marks that were set beforehand."], "members": [{"member": "ZrCl3(OMe)", "ωB97M-V": 478.2, "PBE0-D3(BJ)": 466.5, "r²SCAN-D4": 466.5, "ωB97M(2)": 487.5, "CCSD(T)": 490.5}, {"member": "ZrCl(OMe)3", "ωB97M-V": 469.6, "PBE0-D3(BJ)": 454.1, "r²SCAN-D4": 451.1, "ωB97M(2)": 474.5, "CCSD(T)": 478.8}, {"member": "Zr(OMe)4", "ωB97M-V": 464.6, "PBE0-D3(BJ)": 447.0, "r²SCAN-D4": 442.7, "ωB97M(2)": 467.3, "CCSD(T)": 472.2}], "agreement": {"margin": 4.0, "all methods": {"on_each_member's_sign": {"agree": 3, "disagree": 0}, "on_each_pair's_order": {"agree": 3, "disagree": 0}}, "PBE0-D3(BJ) against ωB97M-V": {"on_each_member's_sign": {"agree": 3, "disagree": 0}, "on_each_pair's_order": {"agree": 3, "disagree": 0}, "mean_difference": -14.9, "mean_absolute_difference_as_percent_of_the_mean_size": 3.2, "mean_absolute_difference_in_changes_between_members_as_percent_of_their_mean_size": 43.4}, "r²SCAN-D4 against ωB97M-V": {"on_each_member's_sign": {"agree": 3, "disagree": 0}, "on_each_pair's_order": {"agree": 3, "disagree": 0}, "mean_difference": -17.4, "mean_absolute_difference_as_percent_of_the_mean_size": 3.7, "mean_absolute_difference_in_changes_between_members_as_percent_of_their_mean_size": 75.0}, "ωB97M(2) against ωB97M-V": {"on_each_member's_sign": {"agree": 3, "disagree": 0}, "on_each_pair's_order": {"agree": 3, "disagree": 0}, "mean_difference": 5.63, "mean_absolute_difference_as_percent_of_the_mean_size": 1.2, "mean_absolute_difference_in_changes_between_members_as_percent_of_their_mean_size": 48.5}, "CCSD(T) against ωB97M-V": {"on_each_member's_sign": {"agree": 3, "disagree": 0}, "on_each_pair's_order": {"agree": 3, "disagree": 0}, "mean_difference": 9.7, "mean_absolute_difference_as_percent_of_the_mean_size": 2.1, "mean_absolute_difference_in_changes_between_members_as_percent_of_their_mean_size": 34.6}}}, {"quantity": "the length of the bond that breaks, in Å", "methods_and_checks": ["Relaxed in PBE0-D3(BJ), in the DFT code. On 33 measured gas-phase bond lengths, PBE0-D3(BJ) is off by a mean of 0.009 Å (0.5%), and passes the marks that were set beforehand."], "members": [{"member": "ZrCl3(OMe)", "PBE0-D3(BJ)": 1.863}, {"member": "ZrCl(OMe)3", "PBE0-D3(BJ)": 1.906}, {"member": "Zr(OMe)4", "PBE0-D3(BJ)": 1.926}]}]}